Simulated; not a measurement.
{"step": "SiH3OH* → SiH3* + OH*", "face": "Mo₃Si(110)", "about": "Part of a network of reactions for the thermal atomic layer deposition of Mo3Si on itself. The slab was cut from the crystal at rev-vdW-DF2's lattice (a = 4.891 Å), and is 6.7 Å thick, with its lowest 44% of atoms held and Si outermost. In rev-vdW-DF2 it had the lowest surface energy of 15 endings of 5 low-index faces that aren't polar, each in its smallest cell, at chemical potentials midway between those of the film's equilibria with its two neighbouring solids. In rev-vdW-DF2's tests of this slab with Cl, CO and an adatom, a finer k-mesh than the energies' moved an energy of adsorption by up to 0.008 eV (0.5%), a wider cell (where the site was the same) by 0.005 eV (0.3%), and more held layers by 0.05 eV (3.1%), where the percentages are of those energies' mean size.", "method": "Plane-wave PAW DFT in our DFT code. rev-vdW-DF2 made the structures and vibrations, from starts that learned potentials proposed, and r²SCAN+rVV10, optB88-vdW and RPBE are single points on those structures. optB88-vdW is close kin to rev-vdW-DF2, so their agreement shows little, and RPBE has no dispersion, so it binds large fragments too weakly. A star marks what is adsorbed. Each fragment is alone in its cell on a clean face, where a film that grows is crowded and rough. Energies are electronic, with no zero-point energy unless they say so. The slab is Mo48Si24, with its lowest 32 atoms held, in a cell of 1.35 nm² by 22.5 Å, with a dipole correction. Its k-mesh is 2×2 shifted for structures and 3×3 shifted for energies, which are extrapolated from a Gaussian smearing of 0.2 eV. Each energy had a search for lower electronic states. rev-vdW-DF2's also tested for a magnet, and the other methods have spin only where it found one. Wavenumbers are with the slab held still, so by the reduced mass the stretch of a bond to one of its atoms is too low, by up to about half where that atom is much the lighter. Reactants and products are each at their lowest found, and apart, from runs that aren't among those timed here. For a metal complex that any cycle doses, a whole silane, H2, O2, O3 and N2O, that is only among the forms in which it lands from the gas. Free molecules and solids were relaxed in rev-vdW-DF2 too, in cells and meshes of their own, and each method has one cutoff for them and the slab. Atoms count as bonded within 1.22 times the sum of their covalent radii plus 0.1 Å, and hollows of different stacking aren't told apart.", "search": "The learned potential PET-MAD began 18 scans and 40 guesses with the bonds half made, and refined the lowest, which it also tried at 24 other places. Another learned potential climbed from 32 copies of the lowest tops. DFT tried 1 of the lowest paths, and a lower one may exist. Moves between sites and conformers are taken to be faster than the step. One calculator jumped between all these structures, which is the likely cause of any warning on its trajectory's energy.", "known_errors": ["Against 15 barriers of small molecules on Ru, Rh, Ir and NiAl, derived from measurements (three are those of functionals that match molecular beams, one of them RPBE), the mean absolute error was 0.41 eV (46% of the mean size) in rev-vdW-DF2, 0.50 (55%) in r²SCAN+rVV10, 0.35 (39%) in optB88-vdW and 0.16 (18%) in RPBE. On average rev-vdW-DF2 put the 7 from the gas 0.56 eV (77%) too low, the 5 splittings on the surface 0.29 eV (31%) too low and the 3 recombinations 0.28 eV (22%) too high. In rev-vdW-DF2, 29 differences between them of over 0.2 eV (0.87 on average) were 58% off, and 86% had the right sign. So rev-vdW-DF2 missed our pass mark (0.2 eV and 25%, with differences under 50% off and 85% right in sign). RPBE met it. Trends between faces are barely tested. No measured case had a halogen, a precursor or a large ligand, or was on Mo or a silicide.", "A random 162 steps were searched again on PET-MAD alone, about three times as hard and from another seed. In rev-vdW-DF2 its top was over 0.1 eV lower (about 14% of a typical barrier) in 24, and that much higher in 11. Only 10 of the lower ones were converged saddles that lead to the products, and those were at most 0.5 eV lower.", "As a test of the program alone, VASP made r²SCAN+rVV10 single points on the same structures for 1099 steps of smaller fragments without spin. Its barriers differed from our DFT code's by a mean 0.004 eV (0.6% of their mean size), and by at most 0.03."], "outcome": "The top is a saddle that was converged on DFT's forces, with a negative curvature along its mode. DFT relaxations from its two sides gave the structures before and after it. Those could stop at 0.05 eV/Å, so either may be a shelf and no true minimum.", "top_above_the_reactants_eV": {"rev-vdW-DF2": 0.32, "r²SCAN+rVV10": 0.33, "optB88-vdW": 0.35, "RPBE": 0.41, "range": "0.09 eV, 26% of their mean size (0.03 eV without RPBE)"}, "top_above_the_free_molecule_eV": {"rev-vdW-DF2": -1.25, "r²SCAN+rVV10": -1.39, "optB88-vdW": -1.08, "RPBE": -0.55, "range": "0.84 eV, 79% of their mean size (0.31 eV without RPBE)", "signs": "agree"}, "reaction_energy_eV": {"rev-vdW-DF2": 0.24, "r²SCAN+rVV10": 0.25, "optB88-vdW": 0.28, "RPBE": 0.26, "range": "0.04 eV, 16% of their mean size (0.04 eV without RPBE)", "signs": "agree"}, "rates": {"about": "By transition-state theory, at kT/h over the highest in free energy of the top and the two sides, with no tunnelling, diffusion or count of equivalent paths. Where two fragments meet, a constant is per site, and is to be multiplied by both coverages. The adsorbate's atoms vibrate harmonically on a rigid slab, with imaginary modes and those under 50 cm⁻¹ raised to that, which understates the entropy of what is loosely bound.", "°C": [200, 300, 400], "forward": {"rev-vdW-DF2_zero_point_change_to_the_top_eV": -0.05, "rev-vdW-DF2_prefactor_over_the_top_at_300_°C_per_s": "2.7e+12", "log10_rate_constant_per_s": {"rev-vdW-DF2": [9.5, 10.0, 10.4], "r²SCAN+rVV10": [9.4, 10.0, 10.4], "optB88-vdW": [9.1, 9.7, 10.2], "RPBE": [8.5, 9.2, 9.7], "range": [1.0, 0.8, 0.7], "range_without_RPBE": [0.4, 0.3, 0.2]}}, "backward": {"rev-vdW-DF2_zero_point_change_to_the_top_eV": 0.02, "rev-vdW-DF2_prefactor_over_the_top_at_300_°C_per_s": "8.3e+11", "log10_rate_constant_per_s": {"rev-vdW-DF2": [10.9, 11.1, 11.2], "r²SCAN+rVV10": [11.0, 11.1, 11.2], "optB88-vdW": [11.0, 11.1, 11.2], "RPBE": [10.2, 10.5, 10.7], "range": [0.8, 0.6, 0.5], "range_without_RPBE": [0.1, 0.0, 0.0]}}, "from_the_gas": {"about": "Of an ideal gas that is trapped at every collision, and then either leaves or takes this step, on 15 sites a nm².", "collisions_per_site_and_s_at_10_Pa": [12000.0, 11000.0, 9800.0], "log10_chance_per_collision": {"rev-vdW-DF2": [0.0, 0.0, 0.0], "r²SCAN+rVV10": [0.0, 0.0, 0.0], "optB88-vdW": [0.0, 0.0, 0.0], "RPBE": [-0.1, -0.5, -1.0], "range": [0.1, 0.5, 1.0], "range_without_RPBE": [0.0, 0.0, 0.0]}}}, "in_rev-vdW-DF2": {"apart": {"SiH3OH*": "Si to 2 Mo and 2 Si; H to 1 Mo (×2)", "OH*": "O to 1 Si", "SiH3*": "Si to 2 Mo and 2 Si; H to 1 Mo (×2)"}, "along_the_path": {"before": {"eV_against_the_top_on_the_structures_mesh": -0.3, "parting_O1–Si3_Å": 1.68, "bonded": "Si to 2 Mo and 2 Si; H to 1 Mo (×2)"}, "top": {"eV_against_the_top_on_the_structures_mesh": 0.0, "parting_O1–Si3_Å": 2.52, "bonded": "O to 1 Si; Si to 2 Mo and 2 Si; H to 1 Mo (×2)"}, "after": {"eV_against_the_top_on_the_structures_mesh": -0.01, "parting_O1–Si3_Å": 2.86, "bonded": "O to 1 Si; Si to 2 Mo and 2 Si; H to 1 Mo (×2)"}}, "at_the_top": {"bonds_to_the_slab_Å": {"O1–Si(s)": [1.73], "Si3–Si(s)": [2.4, 2.8], "Si3–Mo(s)": [2.5, 2.53], "H4–Mo(s)": [1.81], "H6–Mo(s)": [1.83]}, "own_bonds_Å": {"O1–H2": 0.97, "Si3–H4": 1.73, "Si3–H5": 1.48, "Si3–H6": 1.71}, "bader_charge_e": -0.97, "bader_charges_e": {"O1": -1.37, "H2": 0.56, "Si3": 1.44, "H4": -0.5, "H5": -0.6, "H6": -0.5}, "work_function_eV": {"clean": 4.7, "with_it": 4.46}, "d_band_centre_of_the_bonded_atoms_when_clean_eV": -0.28, "largest_move_of_a_slab_atom_Å": 0.15, "wavenumbers_cm-1": "82i 131 169 204 343 370 523 534 557 596 660 808 1032 1093 1538 1578 2195 3645", "structure_Å": "O1 0.00 0.00 1.82; H2 0.17 0.88 2.20; Si3 -2.37 -0.77 1.45; H4 -2.63 0.94 1.30; H5 -2.55 -0.78 2.92; H6 -1.55 -2.27 1.36; Si(s) -0.05 -0.03 0.09; Mo(s) -1.66 -2.20 -0.46; Mo(s) -2.50 0.84 -0.50; Si(s) -4.18 -1.41 0.01"}}, "run_times": ["a search for a fragment's poses with the learned potential PET-MAD (78 atoms): 429 s on 16 vCPUs (AMD EPYC).", "a search for a step's saddles with the learned potential PET-MAD (78 atoms): 621 s on 16 vCPUs (AMD EPYC).", "rev-vdW-DF2 search for a saddle and its ends in our DFT code, with the learned potential PET-MAD choosing the steps (78 atoms): 447 s on 16 vCPUs (AMD EPYC).", "rev-vdW-DF2 relaxation of a slab in our DFT code (72 atoms): 31 s on 16 vCPUs (AMD EPYC).", "rev-vdW-DF2 single point on a slab in our DFT code, with a search for lower electronic states, 3 runs (72 to 78 atoms): 19 to 395 s each on 16 vCPUs (AMD EPYC).", "r²SCAN+rVV10 single point on a slab in our DFT code, with a search for lower electronic states, 2 runs (72 to 78 atoms): 95 to 196 s each on 16 vCPUs (AMD EPYC).", "optB88-vdW single point on a slab in our DFT code, with a search for lower electronic states, 2 runs (72 to 78 atoms): 30 to 74 s each on 16 vCPUs (AMD EPYC).", "RPBE single point on a slab in our DFT code, with a search for lower electronic states, 2 runs (72 to 78 atoms): 39 to 55 s each on 16 vCPUs (AMD EPYC).", "searches for saddles and their ends with a learned potential, and not DFT (78 atoms): 20 s on one shared H100.", "rev-vdW-DF2 force constants of an adsorbate by finite differences in our DFT code (78 atoms): 648 s on 16 vCPUs (AMD EPYC)."]}